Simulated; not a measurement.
{"formula": "TlSrFeCl5", "space_group": "C2/c", "property": "magnetic ground state among collinear orders", "method": {"name": "r²SCAN+U+rVV10 (U = 2.5 eV on Fe)", "program": "dft", "known_error": "On oxides and halides with a U in our tests, it told rightly whether a magnet has a net moment or is an antiferromagnet in 158 of 184, missed measured ordered moments by 0.3 μB on average, and gave an order to 10 of 11 that really have none. Its competing phases and elements may have used any of our builds. Put on one zero, their energies agreed within 0.13 meV per atom in nine of ten, but about one magnetic run in fifty ended in another state."}, "notes": ["The moments are spins alone, and a site's is that within a sphere whose radius is about 0.4 of its atom's shortest bond.", "A label such as Cl2 counts that element's sites, in the structure's order.", "The values with spin–orbit coupling rest on a further run, with no atom moved and the spins started along c. All the others leave it out.", "In our tests on five chlorides and bromides, the gap in r²SCAN with a U was up to 1.5 eV too narrow."], "caution": "Some of these results are doubtful; see the notes after them.", "values": {"magnetic_order": "ferromagnetic", "kind_of_order_is_decided_in_this_method": false, "net_moment_μB_per_formula_unit": 4.0, "magnetisation_T": 0.19, "site_moments_μB": {"Fe": 3.52, "Cl2": 0.04, "Cl3": 0.04}, "with_spin_orbit": {"sizes_of_spin_moments_μB": {"Fe": 3.52}, "net_spin_moment_μB_per_formula_unit": 4.0}, "without_it_on_the_same_k_points": {"sizes_of_spin_moments_μB": {"Fe": 3.52}, "net_spin_moment_μB_per_formula_unit": 4.0}, "list_of_orders": [{"order": "spins opposed in half of the Fe–Fe pairs at 5.52 Å and none at 6.58 Å", "energy_meV_per_magnetic_atom": -0.2}, {"order": "spins opposed in none of the Fe–Fe pairs at 5.52 Å and half at 6.58 Å", "energy_meV_per_magnetic_atom": -0.2}, {"order": "spins opposed in all of the Fe–Fe pairs at 5.52 Å and half at 6.58 Å", "energy_meV_per_magnetic_atom": -0.2}, {"order": "spins opposed in half of the Fe–Fe pairs at 5.52 Å and all at 6.58 Å", "energy_meV_per_magnetic_atom": -0.2}, {"order": "parallel spins", "energy_meV_per_magnetic_atom": 0}]}, "structure": {"cell": {"a": 8.825, "b": 12.257, "c": 9.783, "beta": 111.66}, "sites": [["Tl", "4e", 0, 0.3513, 0.25], ["Sr", "4a", 0, 0, 0], ["Fe", "4e", 0, 0.6796, 0.25], ["Cl", "4e", 0, 0.1065, 0.25], ["Cl", "8f", 0.1266, 0.2102, 0.6301], ["Cl", "8f", 0.1667, 0.4271, 0.9454]], "relaxed_in": "r²SCAN+U+rVV10 (U = 2.5 eV on Fe)", "starting_structure": "a calculated one from the Alexandria database"}, "ground_state": {"method": "r²SCAN+U+rVV10", "program": "dft", "energy_above_hull_meV_per_atom": 101}, "notes_on_the_results": {"notes": ["By their coarse meshes of k-points, the list's energies can be several meV off.", "The lowest orders that were compared lie within 1 meV per magnetic atom of each other, so in this method the crystal would order only below about 10 K, if at all, unless other pairs of spins couple more strongly.", "The magnetic order is undecided, since the lowest states are too close to rank with confidence. One of them has opposed spins and no net moment, and the values are for another.", "No state is clearly lower than this one, of those found from ten collinear starts. The list's distances and energies, per Fe, are from rougher runs with fewer k-points, on the structure relaxed from parallel spins. With the two compared states relaxed and with the full k-points, the lowest of them lies 0.1 meV per Fe below this state, which is too little to count. The gap depends on the order: in r²SCAN+U+rVV10 and on the same k-points, another state, with opposed spins and no net moment, has a gap that is 0.08 eV wider. The list leaves out further states, from −0.1 up.", "The electrons with a U may settle in several states, and this is the lowest that a search found in this cell."]}}